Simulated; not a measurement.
{"material": "amorphous SiO₂/largely crystalline HfO₂ with an oxide layer of 75% Sn and 25% Li", "family": "dipole layers between amorphous silica and largely crystalline hafnia", "design": {"dopant": "Sn", "codopant": "Li", "share": 25}, "added_cations_1e14_per_cm2": {"Li": 1.81, "Sn": 5.44}, "method": "Learned potentials made this structure. NEP89 quenched the two films, and PET-MAD relaxed them, and then, with every mass set to 25 u, melted the middle of the stack at 5000 K, held it at 3200 K for 4.5 ps, cooled it to 1400 K in 9 ps and then to 100 K, and relaxed it. r²SCAN at 500 eV (PAW, Γ point, dipole correction) then relaxed it for up to 12 steps, towards 0.12 eV/Å. Atoms tagged 0 stayed where the potentials put them, and those tagged 2 moved as one body. The undoped stacks' and crystalline oxides' values were calculated beforehand in the DFT code, with the same PAW files. A threshold shift is the vacuum step of a blank, which is the same stack with a layer of HfO₂, less this stack's.", "check_against_measurements": "This method missed its check: for six elements, differences between mean shifts were 0.32 V off, where 0.25 was allowed and predicting no change gives 0.44. That supports a large change's direction, and not its size. The other quantities are unchecked. No measured shift was compared for Li. No measured shift was compared for Sn.", "limits": "There is no silicon channel, gate metal or fixed charge, and the layer was put at the interface by hand. The potentials have no explicit long-range electrostatics. PET-MAD's energies favour large dipoles more than r²SCAN's do, so it probably exaggerates differences between layers. The slab's free faces can set its gap. The melt's height is fixed by an assumed volume for each oxide, which the added thickness mostly repeats.", "note": "This is one small glass. Its step scatters from glass to glass by 0.6 to 1.2 V, depending on the layer, so only the mean of many is a prediction. A state's shares are as the DFT code divides it among the atoms, and another division would give other shares.", "zero_of_the_shifts": "The blank only adds HfO₂ to HfO₂, which should shift nothing, yet its vacuum step lies 0.26 ± 0.05 V from that of the stack with no layer, for an unknown cause. So the zero of these shifts is unsure by about that much, and those from the blank were mostly more negative than the measured ones.", "threshold_shift_of_all_cells_V": {"mean": -0.307, "standard_error": 0.076, "cells": 122, "mean_from_the_stack_with_no_layer": -0.059}, "r2SCAN": {"vacuum_step_hafnia_less_silica_eV": -0.621, "slab_gap_eV": 3.482, "highest_filled_state_shares": {"O": 0.96, "Si": 0.0, "Hf": 0.03, "Sn": 0.01, "Li": 0.0}, "lowest_empty_state_shares": {"O": 0.6, "Si": 0.02, "Hf": 0.07, "Sn": 0.3, "Li": 0.01}, "threshold_shift_V": -0.939, "largest_force_left_eV_per_angstrom": 0.091, "dopants": {"Li": {"effective_coordination_number": 3.6, "oxygen_bond_angstrom": 2.001, "share_of_its_oxygens_on_Si": 0.5, "share_of_its_oxygens_on_Hf": 0.62}, "Sn": {"effective_coordination_number": 5.11, "oxygen_bond_angstrom": 2.023, "share_of_its_oxygens_on_Si": 0.22, "share_of_its_oxygens_on_Hf": 0.81}}, "Si_O_Si_bridges": 41, "oxygens_on_one_Si": 14, "O_O_bonds": 0}, "structure_from_the_learned_potentials": {"cell_angstrom": [10.5, 10.5, 29.0], "elements": "O O Si O O O O Si Si O O Si O O O Si O O Si Si Si O O Si O O O Si O O Si Si O O O O O Si Si O O O Si Si O O Si O O Si O O O O O O O O O Si O Si Si O O O O Si Si O O Si O Hf O Hf O Hf Hf O O Hf Hf O O O O Hf O O O O O O O Hf O Hf O Hf O Hf O O Hf O O Hf O O O Hf O Hf O O O O O Hf O O O Hf O O O O Hf Hf O Hf Hf Hf O O O Hf O O O O O Hf O O O O Sn O O Sn O Li Sn Sn Sn O O O O Li Sn O O", "tags": "011101000101001110010010000011001100010010101110111010100001101011110111112211121121222211222112111112122111222222221111121112121221121222211222111111111111111111111", "positions_angstrom": [[2.293, 9.936, 7.255], [7.596, 0.444, 10.236], [7.226, 7.56, 12.286], [0.223, 5.606, 15.418], [10.026, 10.475, 7.461], [10.241, 4.5, 11.287], [7.614, 9.796, 6.152], [3.198, 8.731, 6.661], [0.568, 2.601, 8.728], [3.62, 2.625, 9.91], [9.346, 1.275, 5.364], [3.731, 1.484, 11.064], [1.461, 1.271, 8.736], [9.196, 4.045, 5.495], [6.626, 4.514, 19.766], [6.624, 5.732, 9.857], [7.319, 6.312, 13.369], [6.15, 9.936, 8.307], [1.002, 10.329, 8.155], [1.293, 9.192, 14.018], [3.392, 6.002, 7.537], [3.493, 7.612, 7.814], [7.811, 10.058, 18.053], [0.441, 7.893, 5.861], [5.853, 1.203, 6.346], [0.282, 7.858, 7.502], [1.754, 5.787, 7.604], [6.083, 5.442, 6.803], [7.908, 4.69, 9.886], [4.909, 0.462, 10.556], [0.398, 6.431, 8.313], [9.341, 2.633, 6.284], [2.594, 4.897, 11.004], [9.683, 2.653, 9.536], [2.081, 8.043, 5.589], [0.166, 2.857, 7.186], [4.703, 9.292, 6.179], [2.962, 4.04, 9.637], [6.062, 10.117, 6.691], [10.09, 9.16, 5.28], [10.399, 3.135, 16.422], [6.029, 2.026, 8.806], [9.664, 4.581, 16.027], [9.2, 10.286, 6.055], [0.937, 9.561, 9.638], [1.439, 3.834, 9.18], [1.019, 10.252, 11.125], [9.614, 5.577, 7.717], [2.164, 0.146, 17.384], [7.19, 5.001, 14.322], [10.085, 0.552, 11.363], [6.267, 6.156, 8.246], [8.546, 8.453, 12.464], [4.55, 5.86, 6.336], [2.319, 0.733, 11.265], [10.116, 6.56, 5.349], [7.469, 5.895, 6.03], [5.995, 3.833, 6.807], [8.076, 2.392, 7.264], [6.151, 0.557, 9.504], [2.749, 2.434, 16.205], [9.087, 5.544, 6.14], [8.526, 1.025, 11.415], [3.85, 4.76, 8.507], [1.143, 6.17, 12.651], [5.431, 5.043, 10.737], [7.08, 7.034, 10.74], [1.007, 5.531, 11.215], [6.465, 2.39, 7.289], [8.364, 2.67, 11.593], [0.62, 6.474, 9.908], [9.026, 3.737, 10.548], [4.946, 7.142, 17.92], [8.329, 0.737, 19.684], [4.688, 0.471, 21.711], [8.18, 1.733, 23.29], [9.733, 4.593, 20.099], [8.241, 6.038, 19.459], [4.696, 4.267, 12.445], [6.426, 2.884, 23.719], [6.28, 1.85, 16.602], [0.915, 1.234, 16.142], [9.927, 4.319, 22.188], [8.235, 2.347, 18.161], [4.688, 5.721, 21.705], [9.934, 0.442, 23.664], [1.177, 0.476, 21.706], [4.682, 6.98, 23.287], [6.418, 7.057, 19.978], [4.245, 2.102, 18.409], [9.936, 8.134, 23.717], [8.184, 8.449, 21.904], [4.685, 8.448, 21.898], [6.362, 9.708, 20.123], [2.961, 7.098, 19.704], [4.681, 1.733, 23.29], [9.978, 1.855, 19.967], [4.637, 5.949, 19.607], [1.115, 4.883, 18.23], [1.932, 6.09, 14.489], [4.999, 10.038, 17.854], [1.178, 1.734, 23.289], [8.95, 4.869, 17.506], [1.177, 3.2, 21.897], [1.18, 6.984, 23.284], [1.57, 0.181, 14.58], [10.015, 7.128, 19.563], [2.81, 3.784, 17.836], [6.437, 0.443, 23.662], [4.68, 3.195, 21.895], [2.93, 5.691, 23.649], [9.933, 9.571, 22.19], [8.176, 5.726, 21.706], [2.929, 4.314, 22.185], [8.178, 3.199, 21.899], [1.172, 5.724, 21.704], [1.459, 2.38, 18.598], [3.13, 4.46, 19.953], [5.003, 7.744, 15.351], [6.395, 8.463, 18.477], [2.889, 10.244, 20.039], [2.931, 8.131, 23.715], [8.584, 4.266, 14.793], [4.73, 6.076, 16.248], [10.344, 8.735, 14.623], [6.431, 5.691, 23.663], [9.912, 9.838, 20.009], [6.431, 8.133, 23.72], [8.09, 0.883, 16.61], [6.436, 9.566, 22.193], [8.188, 0.476, 21.708], [1.052, 0.502, 19.33], [6.21, 3.056, 18.325], [6.429, 4.318, 22.189], [6.387, 1.712, 19.79], [9.928, 2.885, 23.717], [2.931, 0.442, 23.657], [8.182, 6.981, 23.291], [2.93, 2.883, 23.715], [7.325, 9.784, 15.26], [9.424, 0.944, 15.082], [1.183, 8.451, 21.893], [9.927, 5.692, 23.659], [2.934, 9.567, 22.19], [10.145, 0.543, 17.587], [3.733, 5.308, 13.786], [6.41, 3.899, 13.404], [2.296, 8.018, 14.494], [4.73, 0.479, 19.662], [5.925, 8.488, 12.657], [7.89, 0.649, 12.857], [4.011, 0.857, 16.656], [2.865, 5.356, 16.29], [9.451, 8.594, 18.487], [1.227, 6.206, 19.709], [5.557, 9.291, 14.401], [10.119, 3.364, 18.577], [4.143, 2.377, 12.35], [4.78, 4.577, 17.884], [7.966, 7.409, 17.994], [4.425, 0.285, 14.807], [7.851, 2.538, 13.496], [8.859, 9.774, 13.933], [1.169, 9.228, 12.367], [6.397, 5.206, 15.69]]}, "structure_after_r2SCAN": {"cell_angstrom": [10.5, 10.5, 29.0], "elements": "O O Si O O O O Si Si O O Si O O O Si O O Si Si Si O O Si O O O Si O O Si Si O O O O O Si Si O O O Si Si O O Si O O Si O O O O O O O O O Si O Si Si O O O O Si Si O O Si O Hf O Hf O Hf Hf O O Hf Hf O O O O Hf O O O O O O O Hf O Hf O Hf O Hf O O Hf O O Hf O O O Hf O Hf O O O O O Hf O O O Hf O O O O Hf Hf O Hf Hf Hf O O O Hf O O O O O Hf O O O O Sn O O Sn O Li Sn Sn Sn O O O O Li Sn O O", "tags": "011101000101001110010010000011001100010010101110111010100001101011110111112211121121222211222112111112122111222222221111121112121221121222211222111111111111111111111", "positions_angstrom": [[2.293, 9.936, 7.255], [7.641, 0.453, 10.16], [7.289, 7.552, 12.164], [0.171, 5.622, 15.332], [10.026, 10.475, 7.461], [10.234, 4.496, 11.262], [7.614, 9.796, 6.152], [3.198, 8.731, 6.661], [0.568, 2.601, 8.728], [3.622, 2.607, 9.892], [9.346, 1.275, 5.364], [3.734, 1.474, 11.061], [1.461, 1.271, 8.736], [9.196, 4.045, 5.495], [6.619, 4.409, 19.569], [6.63, 5.714, 9.833], [7.389, 6.293, 13.224], [6.15, 9.936, 8.307], [1.002, 10.329, 8.155], [1.297, 9.158, 13.939], [3.392, 6.002, 7.537], [3.493, 7.612, 7.814], [7.816, 9.973, 17.855], [0.441, 7.893, 5.861], [5.853, 1.203, 6.346], [0.282, 7.858, 7.502], [1.754, 5.787, 7.604], [6.083, 5.442, 6.803], [7.885, 4.635, 9.861], [4.94, 0.471, 10.572], [0.398, 6.431, 8.313], [9.341, 2.633, 6.284], [2.598, 4.874, 11.001], [9.686, 2.638, 9.531], [2.081, 8.043, 5.589], [0.166, 2.857, 7.186], [4.703, 9.292, 6.179], [2.968, 4.024, 9.629], [6.062, 10.117, 6.691], [10.09, 9.16, 5.28], [10.403, 3.1, 16.232], [6.029, 2.026, 8.806], [9.641, 4.534, 15.88], [9.2, 10.286, 6.055], [0.932, 9.545, 9.613], [1.444, 3.832, 9.172], [1.028, 10.221, 11.102], [9.614, 5.577, 7.717], [2.173, 0.066, 17.177], [7.226, 4.986, 14.168], [10.098, 0.522, 11.376], [6.267, 6.156, 8.246], [8.615, 8.436, 12.328], [4.55, 5.86, 6.336], [2.329, 0.702, 11.233], [10.116, 6.56, 5.349], [7.469, 5.895, 6.03], [5.995, 3.833, 6.807], [8.076, 2.392, 7.264], [6.166, 0.558, 9.5], [2.779, 2.375, 16.009], [9.087, 5.544, 6.14], [8.535, 1.004, 11.379], [3.85, 4.76, 8.507], [1.154, 6.149, 12.629], [5.423, 5.072, 10.719], [7.148, 7.03, 10.628], [1.007, 5.514, 11.198], [6.465, 2.39, 7.289], [8.387, 2.644, 11.59], [0.632, 6.472, 9.903], [9.019, 3.718, 10.541], [4.957, 7.037, 17.705], [8.348, 0.632, 19.486], [4.704, 0.348, 21.494], [8.196, 1.61, 23.073], [9.723, 4.486, 19.9], [8.251, 5.944, 19.252], [4.652, 4.28, 12.407], [6.442, 2.761, 23.502], [6.275, 1.773, 16.39], [0.919, 1.208, 15.984], [9.942, 4.196, 21.971], [8.242, 2.261, 17.972], [4.703, 5.598, 21.489], [9.949, 0.32, 23.447], [1.192, 0.353, 21.49], [4.698, 6.858, 23.07], [6.435, 6.959, 19.758], [4.253, 1.998, 18.229], [9.951, 8.011, 23.5], [8.199, 8.326, 21.687], [4.701, 8.325, 21.682], [6.364, 9.591, 19.904], [2.978, 6.976, 19.503], [4.697, 1.61, 23.073], [9.995, 1.753, 19.775], [4.665, 5.847, 19.39], [1.096, 4.773, 18.067], [1.902, 6.094, 14.478], [5.002, 9.938, 17.624], [1.193, 1.611, 23.072], [8.904, 4.774, 17.346], [1.193, 3.077, 21.68], [1.195, 6.861, 23.067], [1.574, 0.17, 14.414], [10.026, 7.024, 19.358], [2.813, 3.705, 17.668], [6.452, 0.32, 23.445], [4.696, 3.072, 21.678], [2.945, 5.568, 23.432], [9.949, 9.448, 21.974], [8.192, 5.604, 21.49], [2.944, 4.191, 21.968], [8.193, 3.076, 21.682], [1.187, 5.601, 21.487], [1.442, 2.27, 18.344], [3.155, 4.341, 19.73], [5.021, 7.661, 15.156], [6.408, 8.357, 18.25], [2.91, 10.143, 19.822], [2.946, 8.008, 23.498], [8.61, 4.219, 14.607], [4.728, 5.979, 16.03], [10.352, 8.71, 14.547], [6.446, 5.568, 23.446], [9.931, 9.73, 19.776], [6.446, 8.01, 23.504], [8.088, 0.807, 16.432], [6.452, 9.443, 21.976], [8.204, 0.353, 21.492], [1.063, 0.393, 19.131], [6.218, 2.962, 18.132], [6.444, 4.195, 21.973], [6.396, 1.591, 19.571], [9.944, 2.762, 23.5], [2.946, 0.319, 23.44], [8.198, 6.858, 23.074], [2.945, 2.76, 23.498], [7.343, 9.677, 15.125], [9.416, 0.93, 14.892], [1.198, 8.328, 21.676], [9.942, 5.569, 23.442], [2.949, 9.444, 21.973], [10.139, 0.476, 17.38], [3.777, 5.333, 13.801], [6.4, 3.896, 13.275], [2.299, 8.009, 14.474], [4.747, 0.359, 19.446], [5.98, 8.466, 12.508], [7.828, 0.586, 12.767], [4.013, 0.783, 16.457], [2.824, 5.319, 16.205], [9.477, 8.489, 18.25], [1.236, 6.116, 19.513], [5.575, 9.228, 14.257], [10.117, 3.264, 18.396], [4.099, 2.388, 12.342], [4.796, 4.47, 17.654], [7.994, 7.327, 17.782], [4.429, 0.218, 14.604], [7.793, 2.472, 13.457], [8.882, 9.738, 13.808], [1.198, 9.146, 12.289], [6.465, 5.199, 15.547]]}, "run_times": ["melt and quench of 2 cells with the learned potential PET-MAD, 64 runs (165 atoms): 2,043 to 7,352 s each on 4 vCPUs (AMD EPYC, Intel Xeon).", "r²SCAN relaxation, 126 runs (165 atoms): 115 to 735 s each on 16 vCPUs (AMD EPYC, Intel Xeon).", "HSE06 single point, 3 runs (165 atoms): 440 to 572 s each on 16 vCPUs (AMD EPYC)."]}